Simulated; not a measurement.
{"formula": "Y4C7", "space_group": "P2_1/c", "property": "orbital make-up of the electronic states", "method": {"name": "r²SCAN, with Löwdin's projections of the states", "program": "our DFT code", "known_error": "In our tests on 61 crystals, our DFT code and VASP agreed within 0.05 eV on a centre and 1 point on a share nine times in ten, but another choice of orbitals often changes a share by 10 to 60% of itself, and typically moves a centre by 0.1 eV, or by 0.3 for an early metal's d and 0.7 for a metal's p."}, "notes": ["Our DFT code projects the states on free atoms' orbitals, made orthogonal by Löwdin's method, and our own script averages over energy, so counts and shares are approximate.", "A shell's centre is the mean energy of the middle 80% of its filled states, over all its element's atoms, and its marks are the means around their 10% and 90% points. Its count includes its share of the bonds, so a formally empty shell has one too.", "Energies are from the Fermi level, and states are counted down to −17 eV. A shell may have gaps between its marks, so its centre is a mean and needn't be a level. Weight in a distant band can pull a mark far out, and the centre too.", "Densities of states are of both spins, and are converged to about 5%, except beside narrow peaks and in dips. Those at the Fermi level are averaged over about 0.1 eV, so beside a steep edge they take in its tail.", "The rest of the states lies in shells that aren't named, such as most elements' outer s, or in no orbital, as between the atoms. Most metals' empty p shells aren't projected on, so their neighbours' counts and shares take in part of that weight.", "The d shell of Y is wide enough to take in part of the neighbours' states, so its weight in the filled states and at the Fermi level can be too high."], "caution": "The crystal's structure or ground state is in some doubt; see the notes after the results.", "structure": {"cell": {"a": 3.713, "b": 13.709, "c": 6.472, "beta": 104.62}, "sites": [["Y", "4e", 0.0544, 0.1632, 0.1604], ["Y", "4e", 0.3676, 0.0553, 0.7397], ["C", "2a", 0, 0, 0], ["C", "4e", 0.2665, 0.6048, 0.0495], ["C", "4e", 0.3803, 0.6964, 0.0472], ["C", "4e", 0.4676, 0.2162, 0.9239]], "relaxed_in": "r²SCAN", "starting_structure": "a calculated one from the Materials Project"}, "values": {"filled_shells": {"Y 4d": {"electrons_per_atom": 1.7, "centre_eV": -3.19, "lower_mark_eV": -9.2, "upper_mark_eV": -0.9}, "C 2p": {"electrons_per_atom": 3.3, "centre_eV": -4.07, "lower_mark_eV": -10.6, "upper_mark_eV": -1.0}}, "states_at_the_fermi_level_per_eV_per_atom": 0.005, "mean_states_per_eV_per_atom_in_ranges_from_the_fermi_level": {"−1.5 to 0 eV": 0.44, "−0.3 to 0 eV": 0.018, "0 to 0.3 eV": 0.009, "0 to 1.5 eV": 0.12}, "shares_at_the_fermi_level_percent": {"C 2p": 61, "Y 4d": 36, "the rest": 3}, "states_at_the_fermi_level_per_eV_per_atom_of_its_element": {"Y 4d": 0.005, "C 2p": 0.005}}, "ground_state": {"method": "r²SCAN", "program": "our DFT code", "energy_above_hull_meV_per_atom": 0, "magnetic_order": "none"}, "notes_on_the_results": {"notes": ["Within 1.5 eV of the Fermi level the density of states, per eV and atom and averaged over about 0.1 eV, is highest (0.84) at −1.25 eV. It stays above half of that from −2.43 to −0.53 eV. Within 1.5 eV of the Fermi level it is lowest (0.003) at +0.05 eV.", "The remaining notes are on the crystal's structure and ground state.", "The ground state's bands, in r²SCAN, touch or overlap only slightly, and that functional can close a real gap."]}, "run_times": {"this_property": ["Our DFT code, r²SCAN single point with density of states (22 atoms, 180 k-points, 990-point k-mesh for the density of states): 65 s on 16 vCPUs (Intel Xeon)."]}}